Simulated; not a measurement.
{"material": "amorphous SiO₂/largely crystalline HfO₂ with an oxide layer of 75% Sc and 25% Y", "family": "dipole layers between amorphous silica and largely crystalline hafnia", "design": {"dopant": "Y", "codopant": "Sc", "share": 75}, "added_cations_1e14_per_cm2": {"Sc": 5.44, "Y": 1.81}, "method": "Learned potentials made this structure. NEP89 quenched the two films, and PET-MAD relaxed them, and then, with every mass set to 25 u, melted the middle of the stack at 5000 K, held it at 3200 K for 4.5 ps, cooled it to 1400 K in 9 ps and then to 100 K, and relaxed it. r²SCAN at 500 eV (PAW, Γ point, dipole correction) then relaxed it for up to 12 steps, towards 0.12 eV/Å. Atoms tagged 0 stayed where the potentials put them, and those tagged 2 moved as one body. The undoped stacks' and crystalline oxides' values were calculated beforehand in the DFT code, with the same PAW files. A threshold shift is the vacuum step of a blank, which is the same stack with a layer of HfO₂, less this stack's.", "check_against_measurements": "This method missed its check: for six elements, differences between mean shifts were 0.32 V off, where 0.25 was allowed and predicting no change gives 0.44. That supports a large change's direction, and not its size. The other quantities are unchecked. Measured with Sc alone, in other stacks: −0.05 V for a whole film of its oxide, with fixed charge taken out (Adachi et al., ECS Transactions 11(4), 157, 2007). Measured with Y alone, in other stacks: −0.14 V for 0.1 nm of its oxide, and −0.22 V for 0.7 nm (Zheng et al., IEEE Transactions on Electron Devices, 2022).", "limits": "There is no silicon channel, gate metal or fixed charge, and the layer was put at the interface by hand. The potentials have no explicit long-range electrostatics. PET-MAD's energies favour large dipoles more than r²SCAN's do, so it probably exaggerates differences between layers. The slab's free faces can set its gap. The melt's height is fixed by an assumed volume for each oxide, which the added thickness mostly repeats.", "note": "This is one small glass. Its step scatters from glass to glass by 0.6 to 1.2 V, depending on the layer, so only the mean of many is a prediction. A state's shares are as the DFT code divides it among the atoms, and another division would give other shares.", "zero_of_the_shifts": "The blank only adds HfO₂ to HfO₂, which should shift nothing, yet its vacuum step lies 0.26 ± 0.05 V from that of the stack with no layer, for an unknown cause. So the zero of these shifts is unsure by about that much, and those from the blank were mostly more negative than the measured ones. This layer's mean shift is negative from the blank and positive from the stack with no layer, so the calculation doesn't show which way it moves a threshold.", "threshold_shift_of_all_cells_V": {"mean": -0.136, "standard_error": 0.066, "cells": 128, "mean_from_the_stack_with_no_layer": 0.129}, "r2SCAN": {"vacuum_step_hafnia_less_silica_eV": -1.537, "slab_gap_eV": 4.239, "highest_filled_state_shares": {"O": 0.94, "Si": 0.0, "Hf": 0.03, "Sc": 0.02, "Y": 0.01}, "lowest_empty_state_shares": {"O": 0.39, "Si": 0.0, "Hf": 0.58, "Sc": 0.03, "Y": 0.0}, "threshold_shift_V": -0.466, "largest_force_left_eV_per_angstrom": 0.088, "dopants": {"Sc": {"effective_coordination_number": 5.02, "oxygen_bond_angstrom": 2.098, "share_of_its_oxygens_on_Si": 0.39, "share_of_its_oxygens_on_Hf": 0.65}, "Y": {"effective_coordination_number": 5.57, "oxygen_bond_angstrom": 2.335, "share_of_its_oxygens_on_Si": 0.3, "share_of_its_oxygens_on_Hf": 0.7}}, "Si_O_Si_bridges": 42, "oxygens_on_one_Si": 12, "O_O_bonds": 0}, "structure_from_the_learned_potentials": {"cell_angstrom": [10.5, 10.5, 30.0], "elements": "O O Si O Si Si Si O O O O Si O O O O O O O Si O Si O Si O Si Si O O Si O Si O O O O O Si O O Si O Si Si O O Si O O O O Si Si O O O Si O Si O O O O O O O O Si O Si Si O Hf O O Hf O Hf O O Hf O Hf O O O O O Hf Hf O O Hf O O O O Hf O O Hf O O O O O O O Hf Hf O O O O Hf O Hf O Hf Hf O O Hf Hf Hf O O Hf O O Hf O Hf O O O O Hf O Hf O O O O Sc Sc O O O O Sc O O O O Sc O O Sc O O Y Y Sc", "tags": "01110001101101101001010101101101101111000100010111111011000110001001110122111111122221211221121121211211112212212122222112221121222221112211212111111111111111111111", "positions_angstrom": [[1.367, 3.552, 9.432], [1.703, 5.318, 11.317], [6.769, 5.047, 9.904], [4.958, 4.886, 12.922], [2.68, 0.043, 7.637], [1.785, 3.06, 7.936], [7.221, 2.867, 6.321], [5.338, 7.444, 13.049], [0.244, 7.401, 11.644], [1.906, 1.447, 7.869], [5.533, 2.317, 12.707], [4.816, 8.796, 12.325], [5.672, 4.278, 9.024], [7.785, 6.563, 18.013], [6.099, 9.481, 11.656], [3.459, 10.0, 8.983], [3.183, 3.324, 13.791], [0.466, 3.497, 7.011], [2.461, 7.602, 8.963], [1.728, 2.548, 13.547], [6.526, 1.433, 5.92], [1.08, 10.258, 16.115], [8.234, 2.994, 7.673], [7.457, 9.951, 10.954], [9.153, 5.465, 6.943], [5.932, 6.074, 12.46], [8.264, 7.49, 15.137], [6.089, 9.77, 7.154], [7.704, 0.93, 11.627], [7.088, 1.805, 12.895], [8.081, 5.749, 9.262], [10.37, 8.932, 11.233], [9.677, 4.948, 11.879], [5.876, 3.805, 6.534], [1.16, 2.867, 12.062], [0.772, 3.011, 14.768], [5.988, 6.145, 10.831], [1.947, 3.769, 10.943], [10.291, 7.312, 8.256], [7.688, 7.738, 7.732], [4.943, 3.433, 7.845], [0.184, 9.983, 12.391], [8.811, 6.591, 8.064], [9.366, 3.856, 6.791], [3.839, 0.305, 6.49], [3.767, 8.447, 11.134], [5.399, 0.698, 6.886], [3.541, 3.394, 11.19], [0.761, 5.707, 13.772], [1.399, 1.201, 16.925], [6.713, 4.206, 18.905], [0.467, 5.908, 12.206], [8.222, 4.409, 12.235], [5.242, 8.067, 8.944], [7.395, 3.949, 10.917], [2.362, 9.672, 15.325], [3.756, 8.474, 9.515], [8.5, 3.417, 5.402], [6.584, 8.789, 8.321], [8.11, 3.071, 13.151], [8.515, 8.297, 13.801], [1.533, 9.385, 7.341], [3.312, 3.668, 7.634], [7.314, 9.8, 9.37], [8.108, 8.646, 16.344], [0.505, 9.265, 9.734], [5.182, 1.82, 8.076], [3.287, 0.153, 14.429], [7.316, 0.845, 14.183], [4.342, 3.444, 12.628], [1.046, 8.33, 8.52], [8.718, 8.997, 11.224], [8.417, 9.608, 23.064], [4.919, 0.543, 24.591], [5.383, 9.819, 17.139], [1.611, 0.057, 19.006], [1.337, 9.302, 20.754], [4.798, 5.259, 19.104], [8.359, 1.547, 20.582], [4.928, 1.487, 20.707], [10.202, 2.553, 20.5], [10.164, 5.476, 22.783], [1.412, 4.357, 23.068], [3.167, 0.22, 22.78], [3.165, 5.467, 22.773], [3.268, 3.83, 18.798], [10.167, 0.225, 22.772], [10.158, 3.712, 18.855], [1.446, 5.186, 19.108], [6.666, 6.943, 24.164], [1.414, 0.542, 24.592], [10.262, 0.041, 15.26], [4.953, 10.39, 19.14], [1.412, 2.984, 24.542], [10.222, 1.061, 18.964], [1.395, 6.733, 20.718], [4.911, 2.985, 24.546], [0.142, 4.871, 15.498], [3.164, 2.941, 22.586], [3.203, 9.201, 18.983], [6.641, 2.717, 20.417], [8.414, 5.796, 24.598], [4.948, 9.267, 20.914], [3.347, 1.233, 18.673], [1.429, 4.033, 20.832], [9.567, 8.983, 19.009], [10.165, 8.199, 22.585], [6.665, 8.197, 22.581], [6.834, 7.924, 20.597], [10.166, 6.946, 24.17], [4.916, 5.794, 24.587], [1.552, 1.486, 20.556], [10.167, 2.949, 22.584], [6.492, 1.262, 18.836], [3.167, 6.94, 24.161], [3.166, 8.193, 22.577], [10.167, 1.692, 24.166], [6.667, 0.224, 22.774], [6.667, 1.69, 24.17], [3.27, 2.575, 20.465], [8.452, 4.002, 20.943], [8.417, 0.542, 24.592], [1.416, 9.607, 23.063], [3.166, 1.69, 24.17], [10.194, 7.85, 20.547], [9.631, 6.699, 15.679], [8.415, 8.237, 24.538], [3.144, 7.846, 20.442], [4.915, 8.235, 24.535], [8.418, 2.984, 24.54], [4.915, 4.352, 23.067], [6.667, 5.472, 22.776], [8.416, 4.359, 23.07], [5.126, 6.79, 20.362], [10.351, 6.427, 18.775], [8.454, 6.723, 20.689], [1.418, 8.236, 24.536], [4.917, 9.606, 23.064], [0.856, 9.241, 17.361], [8.321, 0.142, 19.118], [1.418, 5.795, 24.594], [8.336, 9.378, 21.03], [6.661, 2.945, 22.589], [3.066, 6.381, 18.963], [9.906, 2.213, 17.111], [8.599, 5.225, 19.275], [4.908, 4.049, 20.888], [2.19, 1.011, 13.591], [5.308, 6.076, 17.376], [8.383, 1.044, 17.203], [9.694, 7.838, 17.432], [5.497, 3.246, 16.509], [4.209, 9.774, 13.441], [1.472, 4.657, 16.957], [8.998, 3.96, 16.313], [9.192, 10.127, 13.684], [6.951, 6.583, 15.431], [6.768, 9.078, 18.98], [6.35, 7.913, 17.157], [7.428, 5.647, 12.948], [4.12, 1.152, 15.395], [6.315, 1.114, 16.244], [3.269, 2.789, 16.699], [6.802, 4.868, 16.686]]}, "structure_after_r2SCAN": {"cell_angstrom": [10.5, 10.5, 30.0], "elements": "O O Si O Si Si Si O O O O Si O O O O O O O Si O Si O Si O Si Si O O Si O Si O O O O O Si O O Si O Si Si O O Si O O O O Si Si O O O Si O Si O O O O O O O O Si O Si Si O Hf O O Hf O Hf O O Hf O Hf O O O O O Hf Hf O O Hf O O O O Hf O O Hf O O O O O O O Hf Hf O O O O Hf O Hf O Hf Hf O O Hf Hf Hf O O Hf O O Hf O Hf O O O O Hf O Hf O O O O Sc Sc O O O O Sc O O O O Sc O O Sc O O Y Y Sc", "tags": "01110001101101101001010101101101101111000100010111111011000110001001110122111111122221211221121121211211112212212122222112221121222221112211212111111111111111111111", "positions_angstrom": [[1.367, 3.552, 9.432], [1.845, 5.202, 11.358], [6.806, 4.994, 9.892], [5.102, 4.665, 12.903], [2.68, 0.043, 7.637], [1.785, 3.06, 7.936], [7.221, 2.867, 6.321], [5.337, 7.245, 13.053], [0.38, 7.299, 11.633], [1.906, 1.447, 7.869], [5.65, 2.114, 12.605], [4.891, 8.621, 12.323], [5.672, 4.278, 9.024], [7.964, 6.241, 17.974], [6.209, 9.252, 11.677], [3.459, 10.0, 8.983], [3.315, 3.1, 13.704], [0.466, 3.497, 7.011], [2.461, 7.602, 8.963], [1.865, 2.33, 13.467], [6.526, 1.433, 5.92], [1.19, 10.037, 16.115], [8.234, 2.994, 7.673], [7.537, 9.756, 10.953], [9.153, 5.465, 6.943], [6.01, 5.912, 12.463], [8.382, 7.251, 15.122], [6.089, 9.77, 7.154], [7.845, 0.688, 11.698], [7.203, 1.65, 12.885], [8.081, 5.749, 9.262], [10.393, 8.804, 11.217], [9.788, 4.832, 11.825], [5.876, 3.805, 6.534], [1.28, 2.697, 12.0], [0.921, 2.79, 14.698], [6.023, 6.052, 10.846], [2.039, 3.665, 10.921], [10.291, 7.312, 8.256], [7.688, 7.738, 7.732], [4.943, 3.433, 7.845], [0.109, 9.865, 12.391], [8.811, 6.591, 8.064], [9.366, 3.856, 6.791], [3.839, 0.305, 6.49], [3.802, 8.405, 11.136], [5.399, 0.698, 6.886], [3.641, 3.26, 11.109], [0.842, 5.548, 13.762], [1.544, 0.967, 16.922], [6.872, 3.892, 18.906], [0.576, 5.793, 12.196], [8.324, 4.293, 12.161], [5.242, 8.067, 8.944], [7.482, 3.868, 10.84], [2.439, 9.46, 15.268], [3.756, 8.474, 9.515], [8.5, 3.417, 5.402], [6.584, 8.789, 8.321], [8.207, 2.94, 13.062], [8.598, 8.117, 13.812], [1.533, 9.385, 7.341], [3.312, 3.668, 7.634], [7.314, 9.8, 9.37], [8.249, 8.374, 16.363], [0.505, 9.265, 9.734], [5.182, 1.82, 8.076], [3.385, -0.042, 14.411], [7.41, 0.754, 14.228], [4.462, 3.25, 12.54], [1.046, 8.33, 8.52], [8.754, 8.719, 11.1], [8.566, 9.211, 23.059], [5.068, 0.147, 24.586], [5.511, 9.546, 17.139], [1.748, -0.29, 19.024], [1.476, 8.933, 20.747], [4.944, 4.908, 19.096], [8.492, 1.182, 20.57], [5.067, 1.128, 20.722], [10.341, 2.193, 20.488], [10.314, 5.079, 22.777], [1.562, 3.96, 23.063], [3.316, -0.177, 22.774], [3.314, 5.07, 22.768], [3.389, 3.494, 18.792], [10.316, -0.172, 22.766], [10.323, 3.367, 18.841], [1.591, 4.844, 19.12], [6.816, 6.546, 24.159], [1.564, 0.145, 24.587], [10.356, -0.104, 15.305], [5.079, 10.059, 19.158], [1.561, 2.587, 24.537], [10.359, 0.711, 18.957], [1.544, 6.364, 20.716], [5.061, 2.589, 24.541], [0.284, 4.609, 15.459], [3.314, 2.545, 22.581], [3.346, 8.847, 18.992], [6.786, 2.37, 20.405], [8.563, 5.399, 24.593], [5.098, 8.898, 20.912], [3.47, 0.886, 18.705], [1.576, 3.666, 20.831], [9.7, 8.639, 18.999], [10.314, 7.802, 22.58], [6.815, 7.8, 22.576], [6.984, 7.573, 20.59], [10.316, 6.549, 24.165], [5.065, 5.397, 24.582], [1.684, 1.121, 20.576], [10.316, 2.552, 22.579], [6.611, 0.944, 18.836], [3.316, 6.544, 24.156], [3.315, 7.796, 22.572], [10.317, 1.295, 24.161], [6.817, -0.172, 22.769], [6.816, 1.293, 24.164], [3.403, 2.213, 20.46], [8.609, 3.632, 20.928], [8.566, 0.146, 24.587], [1.565, 9.21, 23.058], [3.316, 1.294, 24.165], [10.338, 7.494, 20.534], [9.73, 6.425, 15.64], [8.565, 7.841, 24.532], [3.302, 7.479, 20.436], [5.064, 7.838, 24.53], [8.567, 2.587, 24.535], [5.065, 3.956, 23.062], [6.816, 5.075, 22.771], [8.566, 3.962, 23.064], [5.278, 6.425, 20.361], [10.501, 6.099, 18.776], [8.592, 6.362, 20.666], [1.567, 7.839, 24.531], [5.066, 9.21, 23.058], [0.977, 8.987, 17.335], [8.46, -0.192, 19.093], [1.567, 5.398, 24.588], [8.482, 9.004, 21.021], [6.81, 2.548, 22.584], [3.216, 6.031, 18.962], [10.031, 1.918, 17.095], [8.75, 4.88, 19.255], [5.044, 3.685, 20.871], [2.318, 0.79, 13.506], [5.482, 5.815, 17.416], [8.489, 0.781, 17.22], [9.817, 7.491, 17.432], [5.603, 3.021, 16.549], [4.358, 9.603, 13.467], [1.614, 4.376, 16.922], [9.16, 3.689, 16.302], [9.22, 9.977, 13.766], [7.069, 6.338, 15.411], [6.896, 8.739, 18.973], [6.473, 7.648, 17.151], [7.534, 5.523, 12.895], [4.2, 0.942, 15.403], [6.399, 0.896, 16.304], [3.348, 2.574, 16.676], [6.954, 4.622, 16.679]]}, "run_times": ["melt and quench of 2 cells with the learned potential PET-MAD, 64 runs (164 atoms): 3,015 to 5,520 s each on 4 vCPUs (AMD EPYC, Intel Xeon).", "r²SCAN relaxation, 128 runs (164 atoms): 101 to 997 s each on 16 vCPUs (AMD EPYC, Intel Xeon).", "HSE06 single point, 4 runs (164 atoms): 421 to 898 s each on 16 vCPUs (AMD EPYC, Intel Xeon)."]}